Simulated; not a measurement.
{"material": "amorphous SiO₂/largely crystalline HfO₂ with an oxide layer of 75% Mg and 25% Pr", "family": "dipole layers between amorphous silica and largely crystalline hafnia", "design": {"dopant": "Mg", "codopant": "Pr", "share": 25}, "added_cations_1e14_per_cm2": {"Mg": 5.44, "Pr": 1.81}, "method": "Learned potentials made this structure. NEP89 quenched the two films, and PET-MAD relaxed them, and then, with every mass set to 25 u, melted the middle of the stack at 5000 K, held it at 3200 K for 4.5 ps, cooled it to 1400 K in 9 ps and then to 100 K, and relaxed it. r²SCAN in our DFT code at 500 eV (PAW, Γ point, dipole correction) then relaxed it for up to 12 steps, towards 0.12 eV/Å. Atoms tagged 0 stayed where the potentials put them, and those tagged 2 moved as one body. The undoped stacks' and crystalline oxides' values were calculated beforehand in our DFT code, with the same PAW files. A threshold shift is the vacuum step of a blank, which is the same stack with a layer of HfO₂, less this stack's. The learned potential is poor for open 4f shells, so it melted La in place of Pr, and only the DFT relaxation tells the two apart. There Pr is trivalent, with its 4f electrons held in the core, so their levels are left out of the gap.", "check_against_measurements": "This method missed its check: for six elements, differences between mean shifts were 0.32 V off, where 0.25 was allowed and predicting no change gives 0.44. That supports a large change's direction, and not its size. The other quantities are unchecked. No measured shift was compared for Pr.", "limits": "There is no silicon channel, gate metal or fixed charge, and the layer was put at the interface by hand. The potentials have no explicit long-range electrostatics. PET-MAD's energies favour large dipoles more than r²SCAN's do, so it probably exaggerates differences between layers. The slab's free faces can set its gap. The melt's height is fixed by an assumed volume for each oxide, which the added thickness mostly repeats.", "note": "This is one small glass. Its step scatters from glass to glass by 0.6 to 1.2 V, depending on the layer, so only the mean of many is a prediction. A state's shares are as our DFT code divides it among the atoms, and another division would give other shares.", "caution": "Some of these results are doubtful; see the notes after them.", "zero_of_the_shifts": "The blank only adds HfO₂ to HfO₂, which should shift nothing, yet its vacuum step lies 0.26 ± 0.05 V from that of the stack with no layer, for an unknown cause. So the zero of these shifts is unsure by about that much, and those from the blank were mostly more negative than the measured ones.", "threshold_shift_of_all_cells_V": {"mean": -0.412, "standard_error": 0.072, "cells": 128, "mean_from_the_stack_with_no_layer": -0.147}, "r2SCAN": {"vacuum_step_hafnia_less_silica_eV": -1.424, "slab_gap_eV": 3.846, "highest_filled_state_shares": {"O": 0.95, "Si": 0.04, "Hf": 0.0, "Pr": 0.0, "Mg": 0.01}, "lowest_empty_state_shares": {"O": 0.57, "Si": 0.02, "Hf": 0.29, "Pr": 0.09, "Mg": 0.03}, "threshold_shift_V": 0.627, "largest_force_left_eV_per_angstrom": 0.079, "dopants": {"Mg": {"effective_coordination_number": 4.06, "oxygen_bond_angstrom": 2.02, "share_of_its_oxygens_on_Si": 0.46, "share_of_its_oxygens_on_Hf": 0.58}, "Pr": {"effective_coordination_number": 4.78, "oxygen_bond_angstrom": 2.378, "share_of_its_oxygens_on_Si": 0.5, "share_of_its_oxygens_on_Hf": 0.6}}, "Si_O_Si_bridges": 42, "oxygens_on_one_Si": 12, "O_O_bonds": 0}, "structure_from_the_learned_potentials": {"cell_angstrom": [10.5, 10.5, 28.0], "elements": "O Si O O Si O O O Si O O O Si Si O O Si O O Si Si Si O O O O O O O Si Si O O Si O Si Si O Si O O O O O O O Si O O Si O Si O Si O Si O O O Si O O O Si O O Si Si O O O O O O Hf O O Hf O Hf O Hf O O Hf O O O O O O Hf O O Hf Hf O O Hf O Hf O O O O O O Hf Hf Hf O Hf O Hf Hf O Hf O O O O Hf O O O Hf Hf O O Hf O O O Hf O O Hf O O O Hf O O O Pr O O Mg Mg Mg Mg O O O O Mg O Pr O Mg O", "tags": "11101001111001111000000001101101110011010000100011111010011010010000101122212222121121212211212111112211211111222112112211221221122212111222122111111111111111111", "positions_angstrom": [[1.631, 0.056, 17.249], [6.346, 7.094, 13.56], [5.981, 6.167, 8.882], [5.727, 4.44, 7.127], [1.835, 2.79, 13.426], [9.86, 3.636, 5.727], [4.069, 10.345, 7.466], [7.51, 7.794, 10.198], [10.351, 10.409, 11.132], [6.918, 3.945, 9.556], [0.492, 3.747, 13.365], [3.89, 1.062, 5.123], [5.192, 7.603, 5.911], [6.053, 1.187, 10.591], [1.518, 7.336, 10.111], [0.928, 4.765, 9.761], [1.605, 6.017, 9.113], [2.062, 2.992, 5.476], [9.553, 6.292, 5.885], [6.739, 4.906, 8.284], [4.602, 10.347, 5.92], [10.162, 10.208, 6.353], [0.714, 2.523, 7.663], [4.682, 3.587, 5.039], [3.867, 2.398, 7.382], [6.611, 7.943, 14.955], [2.292, 7.147, 12.74], [0.279, 1.008, 5.556], [9.066, 2.489, 9.1], [8.51, 8.666, 9.17], [3.622, 2.554, 5.762], [3.244, 5.816, 8.992], [4.888, 1.908, 11.46], [6.06, 8.486, 10.745], [6.201, 0.14, 6.088], [4.479, 6.776, 8.755], [3.376, 7.138, 13.94], [0.501, 1.003, 10.062], [4.22, 1.172, 8.408], [3.19, 1.193, 9.649], [7.399, 4.626, 5.151], [4.439, 8.884, 5.213], [8.222, 4.952, 7.598], [5.248, 6.187, 5.117], [5.714, 1.359, 9.001], [1.017, 6.368, 7.593], [5.783, 4.693, 5.534], [9.318, 7.638, 8.221], [8.855, 4.21, 11.261], [1.071, 7.577, 11.66], [3.154, 0.098, 12.114], [3.308, 1.415, 11.277], [7.49, 5.98, 13.344], [8.778, 4.847, 6.052], [6.159, 10.079, 10.786], [7.301, 9.563, 6.591], [8.658, 9.953, 5.812], [10.343, 6.543, 11.974], [3.065, 3.472, 14.207], [10.303, 7.266, 6.977], [7.426, 1.901, 11.02], [10.142, 0.188, 7.907], [4.367, 7.405, 7.282], [8.143, 3.142, 10.265], [7.586, 9.566, 8.193], [0.325, 8.695, 6.323], [10.347, 1.604, 8.674], [0.586, 2.57, 6.048], [0.765, 9.173, 11.804], [6.732, 8.081, 6.188], [9.33, 9.521, 10.211], [4.755, 7.94, 9.942], [8.734, 9.46, 20.946], [5.234, 6.738, 21.146], [1.735, 8.212, 22.532], [6.954, 8.142, 18.595], [3.476, 1.816, 22.955], [10.481, 0.375, 21.425], [5.227, 4.208, 20.949], [10.481, 5.624, 21.432], [10.284, 5.448, 19.358], [5.236, 8.211, 22.536], [7.09, 3.085, 15.18], [5.43, 0.268, 17.402], [6.982, 0.374, 21.433], [3.718, 5.511, 19.165], [6.98, 1.813, 22.96], [7.037, 0.054, 19.4], [10.484, 9.507, 22.899], [1.732, 6.737, 21.144], [9.842, 9.578, 14.691], [8.665, 9.3, 18.842], [1.731, 1.488, 21.14], [3.721, 8.681, 14.319], [8.728, 2.96, 22.536], [1.54, 9.396, 18.857], [5.009, 2.706, 16.813], [5.28, 5.425, 17.068], [8.323, 9.198, 15.647], [8.97, 7.866, 17.027], [1.728, 2.959, 22.533], [6.987, 9.507, 22.909], [8.885, 5.24, 17.113], [4.547, 8.289, 17.282], [3.484, 7.068, 22.955], [1.864, 7.804, 17.696], [7.177, 2.862, 18.271], [5.204, 4.044, 18.693], [0.108, 1.443, 17.327], [0.061, 6.609, 17.805], [10.48, 1.813, 22.956], [3.482, 5.624, 21.43], [8.733, 6.738, 21.145], [3.401, 1.384, 17.428], [3.331, 6.434, 17.334], [8.731, 1.49, 21.143], [6.862, 1.713, 16.614], [3.766, 0.497, 15.516], [3.486, 9.51, 22.907], [10.485, 7.065, 22.96], [10.364, 8.141, 19.156], [8.702, 4.102, 18.858], [5.239, 9.458, 20.95], [5.232, 1.486, 21.146], [6.963, 5.294, 19.274], [8.735, 8.211, 22.533], [6.981, 5.623, 21.434], [10.219, 2.847, 18.66], [3.45, 10.382, 19.17], [3.481, 0.374, 21.43], [6.972, 4.256, 22.91], [1.738, 9.459, 20.946], [3.657, 2.78, 18.955], [5.228, 2.962, 22.535], [1.794, 2.533, 17.155], [1.604, 5.334, 17.421], [5.422, 9.421, 18.888], [8.722, 4.21, 20.952], [6.986, 7.064, 22.961], [1.728, 4.208, 20.95], [5.032, 9.513, 15.688], [10.474, 4.256, 22.906], [3.477, 4.259, 22.907], [4.845, 6.387, 13.584], [4.944, 4.178, 14.898], [9.595, 2.086, 15.685], [1.447, 1.379, 14.107], [0.327, 4.454, 11.504], [1.766, 3.824, 18.816], [2.688, 10.408, 13.907], [8.466, 6.176, 11.569], [3.082, 6.316, 15.302], [2.314, 2.617, 11.842], [10.42, 0.179, 19.206], [8.6, 0.093, 17.197], [10.109, 0.866, 14.06], [9.67, 0.756, 12.265], [9.101, 4.138, 14.8], [6.191, 8.076, 12.304], [7.092, 6.447, 17.614], [6.777, 0.049, 15.266]]}, "structure_after_r2SCAN": {"cell_angstrom": [10.5, 10.5, 28.0], "elements": "O Si O O Si O O O Si O O O Si Si O O Si O O Si Si Si O O O O O O O Si Si O O Si O Si Si O Si O O O O O O O Si O O Si O Si O Si O Si O O O Si O O O Si O O Si Si O O O O O O Hf O O Hf O Hf O Hf O O Hf O O O O O O Hf O O Hf Hf O O Hf O Hf O O O O O O Hf Hf Hf O Hf O Hf Hf O Hf O O O O Hf O O O Hf Hf O O Hf O O O Hf O O Hf O O O Hf O O O Pr O O Mg Mg Mg Mg O O O O Mg O Pr O Mg O", "tags": "11101001111001111000000001101101110011010000100011111010011010010000101122212222121121212211212111112211211111222112112211221221122212111222122111111111111111111", "positions_angstrom": [[1.09, -0.265, 16.808], [6.034, 6.789, 13.36], [5.971, 6.15, 8.909], [5.727, 4.44, 7.127], [1.496, 2.499, 13.388], [9.86, 3.636, 5.727], [4.069, 10.345, 7.466], [7.453, 7.817, 10.178], [10.296, 10.397, 11.07], [6.913, 3.942, 9.548], [0.251, 3.574, 13.273], [3.89, 1.062, 5.123], [5.192, 7.603, 5.911], [5.979, 1.183, 10.651], [1.328, 7.445, 9.969], [0.935, 4.807, 9.812], [1.572, 6.055, 9.11], [2.062, 2.992, 5.476], [9.553, 6.292, 5.885], [6.739, 4.906, 8.284], [4.602, 10.347, 5.92], [10.162, 10.208, 6.353], [0.714, 2.523, 7.663], [4.682, 3.587, 5.039], [3.867, 2.398, 7.382], [6.167, 7.504, 14.828], [1.986, 6.793, 12.431], [0.279, 1.008, 5.556], [9.043, 2.442, 9.135], [8.486, 8.636, 9.151], [3.622, 2.554, 5.762], [3.214, 5.873, 9.049], [4.792, 1.894, 11.503], [6.006, 8.497, 10.734], [6.201, 0.14, 6.088], [4.479, 6.776, 8.755], [3.086, 6.8, 13.598], [0.516, 0.978, 10.049], [4.22, 1.172, 8.408], [3.162, 1.232, 9.616], [7.399, 4.626, 5.151], [4.439, 8.884, 5.213], [8.222, 4.952, 7.598], [5.248, 6.187, 5.117], [5.696, 1.335, 9.049], [1.017, 6.368, 7.593], [5.783, 4.693, 5.534], [9.318, 7.638, 8.221], [8.789, 4.174, 11.284], [0.832, 7.565, 11.502], [3.125, -0.03, 11.968], [3.23, 1.354, 11.251], [7.213, 5.715, 13.144], [8.778, 4.847, 6.052], [6.137, 10.08, 10.872], [7.301, 9.563, 6.591], [8.658, 9.953, 5.812], [10.05, 6.617, 11.779], [2.626, 2.978, 14.409], [10.303, 7.266, 6.977], [7.316, 1.951, 11.078], [10.142, 0.188, 7.907], [4.367, 7.405, 7.282], [8.103, 3.106, 10.278], [7.586, 9.566, 8.193], [0.325, 8.695, 6.323], [10.347, 1.604, 8.674], [0.586, 2.57, 6.048], [0.722, 9.18, 11.875], [6.732, 8.081, 6.188], [9.414, 9.401, 10.154], [4.726, 7.979, 9.894], [8.27, 9.143, 20.516], [4.771, 6.42, 20.715], [1.272, 7.894, 22.101], [6.487, 7.828, 18.182], [3.013, 1.499, 22.525], [10.017, 0.058, 20.995], [4.764, 3.891, 20.518], [10.018, 5.307, 21.002], [9.811, 5.164, 18.923], [4.773, 7.894, 22.106], [6.624, 2.79, 14.717], [5.033, -0.036, 16.982], [6.519, 0.056, 21.002], [3.287, 5.208, 18.747], [6.516, 1.496, 22.53], [6.591, -0.266, 18.982], [10.021, 9.19, 22.468], [1.269, 6.42, 20.713], [9.323, 9.197, 14.234], [8.198, 8.943, 18.44], [1.267, 1.17, 20.709], [3.352, 8.342, 13.955], [8.265, 2.643, 22.106], [1.092, 9.092, 18.412], [4.609, 2.375, 16.401], [4.849, 5.084, 16.638], [7.862, 8.864, 15.284], [8.519, 7.514, 16.636], [1.265, 2.642, 22.102], [6.524, 9.19, 22.478], [8.48, 4.889, 16.618], [4.084, 7.976, 16.903], [3.02, 6.75, 22.525], [1.433, 7.486, 17.276], [6.747, 2.561, 17.829], [4.792, 3.702, 18.247], [-0.407, 1.128, 17.032], [-0.366, 6.302, 17.374], [10.017, 1.495, 22.526], [3.018, 5.307, 21.0], [8.27, 6.421, 20.714], [2.919, 1.122, 16.971], [2.897, 6.111, 16.944], [8.268, 1.173, 20.713], [6.477, 1.406, 16.157], [3.253, 0.121, 15.164], [3.023, 9.192, 22.476], [10.022, 6.748, 22.529], [9.93, 7.832, 18.724], [8.245, 3.822, 18.42], [4.776, 9.141, 20.52], [4.769, 1.169, 20.716], [6.518, 5.005, 18.829], [8.272, 7.894, 22.103], [6.518, 5.306, 21.003], [9.729, 2.533, 18.356], [2.982, 10.097, 18.722], [3.018, 0.056, 20.999], [6.508, 3.938, 22.48], [1.275, 9.141, 20.515], [3.221, 2.495, 18.518], [4.765, 2.644, 22.104], [1.268, 2.208, 16.849], [1.175, 5.019, 16.999], [4.962, 9.128, 18.465], [8.259, 3.893, 20.522], [6.522, 6.746, 22.53], [1.265, 3.891, 20.519], [4.592, 9.235, 15.325], [10.01, 3.938, 22.476], [3.014, 3.941, 22.476], [4.553, 6.082, 13.166], [4.556, 3.89, 14.532], [8.998, 1.752, 15.41], [0.985, 1.036, 13.84], [0.234, 4.542, 11.524], [1.324, 3.515, 18.416], [2.184, 10.024, 13.515], [8.234, 6.126, 11.426], [2.776, 5.917, 14.899], [2.201, 2.486, 11.873], [9.954, -0.14, 18.812], [8.156, -0.268, 16.808], [9.638, 0.554, 13.866], [9.406, 0.729, 12.049], [8.649, 3.858, 14.389], [6.074, 7.949, 12.255], [6.602, 6.174, 17.125], [6.342, -0.284, 14.831]]}, "notes_on_the_results": {"known_limit": "Where our DFT code holds a lanthanide's 4f shell in the core, it uses pslibrary's PAW files with an added f projector. That projector was set by agreement with VASP, so a repeat in VASP isn't wholly independent. "}, "run_times": ["melt and quench of 2 cells with the learned potential PET-MAD, 64 runs (161 atoms): 2,188 to 4,863 s each on 4 vCPUs (AMD EPYC, Intel Xeon).", "r²SCAN relaxation in our DFT code, 128 runs (161 atoms): 121 to 919 s each on 16 vCPUs (AMD EPYC, Intel Xeon).", "HSE06 single point in our DFT code, 4 runs (161 atoms): 596 to 662 s each on 16 vCPUs (AMD EPYC)."]}